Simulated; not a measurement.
{"material": "amorphous La₀.₆Zr₀.₄O₁.₇ on Si", "family": "amorphous insulators on silicon, germanium and other cubic channels", "design": {"channel": "Si", "host": "La", "guest": "Zr", "share": 0.4, "nitrogen": 0}, "what": "one periodic stack of amorphous La₀.₆Zr₀.₄O₁.₇ and Si(001), with two interfaces", "formula": "La24Zr16O84Si88", "method": "A stack is periodic, with two abrupt interfaces on Si(001), and has no native oxide, interlayer, hydrogen or fixed charge. The insulator has just enough extra anions to take the electrons of the faces' cut bonds. The insulator was melted and quenched between the faces by the learned potential PET-MAD, with every mass set to 25 u, under restraints that keep the channel whole, its back bonds free of anions, the anions apart and the film unpolarised. Then r²SCAN relaxed it for up to about eight steps at one k-point, with the channel's inner planes held, and lined up the two sides by the potentials at their atoms. The insulator's edges are medians over 6 cells of the glass alone, which PET-MAD quenched and r²SCAN relaxed. They are from PBE0 with 1/ε∞ of exact exchange, in one snapshot of PET-MAD's zero-point and 300 K vibrations. The channel's edges are HSE06's at r²SCAN's lattice, with the valence edge raised as spin–orbit coupling raises r²SCAN's. The code is our DFT code, but for the channel's lattice and spin–orbit shift and the glass's ε∞, which are VASP's.", "check_against_measurements": {"summary": "This method failed its check, against internal photoemission from one group on 12 channels and photoemission from seven groups on silicon. Between channels, a change in the insulator's conduction edge over the channel's valence edge was 0.68 eV off (root mean square), where 0.5 was allowed and predicting no change gives 0.70. A change of insulator was 0.69 eV off for electrons, against 0.64, and 0.87 for holes, against 0.92. Without silica, both were about twice as far off as predicting no change. Against internal photoemission, the conduction edges of insulators other than silica lay 0.5 eV too low on silicon, on average, and 0.5 eV too high on germanium. Barriers for holes were 0.7 eV too high on average, and Al₂O₃'s and HfO₂'s on silicon 0.9 to 2.3 eV too high. Nine of the alloy channels weren't compared, SiGe among them. The channel's gap, which the barrier for electrons subtracts, is unchecked, as are the density, the permittivity and the bonds.", "properties": {}}, "caveats": ["The potential feels no long-range field, and it sets where the ions near the interface end up, and so the interface's dipole. Melting eight pairs again in r²SCAN moved their mean barriers by up to 0.7 eV, and the standard errors leave that out.", "A stack has a gap if r²SCAN gives it over 0.3 eV at its one k-point. The others are averaged in, and the mean is unsound if they are the majority.", "By our own rule, a cell is partly crystallised if its cations' strongest Bragg peak is over half a perfect crystal's. Glassy ones have 0.15 to 0.4 of it, and some lie between.", "The hybrid's gaps of these glasses can miss those of real films by about 2 eV either way. Silica's is 9.9 eV against a measured 8.9 (Afanas'ev and Stesmans, 2000)."], "against_photoemission": "This very pair wasn't compared. In the check's AlLaO₃ on Si, the insulator's conduction edge over the channel's valence edge is within 0.1 eV of one group's measured value, and the barrier for holes is 0.36 eV above what follows from that group's gap of the insulator. In the check's LaLuO₃ on Si, the insulator's conduction edge over the channel's valence edge is 0.12 eV below one group's measured value, and the barrier for holes is 0.21 eV above what follows from that group's gap of the insulator. In the check's LaScO₃ on Si, the insulator's conduction edge over the channel's valence edge is 0.18 eV below one group's measured value, and the barrier for holes is within 0.1 eV of what follows from that group's gap of the insulator. This design may miss by another amount.", "this_stack": {"electron_barrier_ev": 1.835, "hole_barrier_ev": 2.598, "r2scan_gap_at_one_k_point_ev": 1.179}, "mean_of_all_stacks": {"electron_barrier_ev": 1.835, "hole_barrier_ev": 2.598, "percent_with_a_gap": 100.0}, "partly_crystallised": false, "strongest_bragg_peak_of_the_cations": 0.296, "mean_atom_of_the_channel_faces": {"bonds_to_insulator_anions": 2.0, "bonds_to_insulator_cations": 0.0, "bonds_along_the_face": 0.0, "share_with_under_four_bonds": 0.0}, "largest_force_left_ev_angstrom": 0.092, "quench_ps": 13.8, "structure_from_learned_potential": {"lattice_angstrom": [[10.88, 0.0, 0.0], [0.0, 10.88, 0.0], [0.0, 0.0, 31.604]], "sites_fractional": [["Si", 0.9771, 0.9803, 0.4383], ["Si", 0.2719, 0.2723, 0.4313], ["Si", 0.0176, 0.5173, 0.4281], ["Si", 0.2218, 0.7355, 0.4354], ["Si", 0.5268, 0.0159, 0.4292], ["Si", 0.7222, 0.2327, 0.425], ["Si", 0.4837, 0.4735, 0.4299], ["Si", 0.7789, 0.7659, 0.4308], ["Si", 0.1295, 0.3751, 0.3873], ["Si", 0.3768, 0.1241, 0.3893], ["Si", 0.1193, 0.8768, 0.3911], ["Si", 0.3748, 0.6303, 0.393], ["Si", 0.6175, 0.373, 0.3828], ["Si", 0.8779, 0.1224, 0.3905], ["Si", 0.6343, 0.8741, 0.3879], ["Si", 0.8787, 0.627, 0.3854], ["Si", 0.0003, 0.2493, 0.3458], ["Si", 0.2487, 0.9989, 0.3467], ["Si", 0.0032, 0.7537, 0.3437], ["Si", 0.2535, 0.5055, 0.3455], ["Si", 0.4941, 0.2451, 0.3424], ["Si", 0.7546, 0.001, 0.3445], ["Si", 0.5007, 0.7501, 0.3468], ["Si", 0.7504, 0.5002, 0.3438], ["Si", 0.125, 0.125, 0.3012], ["Si", 0.375, 0.375, 0.3012], ["Si", 0.125, 0.625, 0.3012], ["Si", 0.375, 0.875, 0.3012], ["Si", 0.625, 0.125, 0.3012], ["Si", 0.875, 0.375, 0.3012], ["Si", 0.625, 0.625, 0.3012], ["Si", 0.875, 0.875, 0.3012], ["Si", 0.0, 0.0, 0.2582], ["Si", 0.25, 0.25, 0.2582], ["Si", 0.0, 0.5, 0.2582], ["Si", 0.25, 0.75, 0.2582], ["Si", 0.5, 0.0, 0.2582], ["Si", 0.75, 0.25, 0.2582], ["Si", 0.5, 0.5, 0.2582], ["Si", 0.75, 0.75, 0.2582], ["Si", 0.125, 0.375, 0.2152], ["Si", 0.375, 0.125, 0.2152], ["Si", 0.125, 0.875, 0.2152], ["Si", 0.375, 0.625, 0.2152], ["Si", 0.625, 0.375, 0.2152], ["Si", 0.875, 0.125, 0.2152], ["Si", 0.625, 0.875, 0.2152], ["Si", 0.875, 0.625, 0.2152], ["Si", 0.0, 0.25, 0.1721], ["Si", 0.25, 0.0, 0.1721], ["Si", 0.0, 0.75, 0.1721], ["Si", 0.25, 0.5, 0.1721], ["Si", 0.5, 0.25, 0.1721], ["Si", 0.75, 0.0, 0.1721], ["Si", 0.5, 0.75, 0.1721], ["Si", 0.75, 0.5, 0.1721], ["Si", 0.125, 0.125, 0.1291], ["Si", 0.375, 0.375, 0.1291], ["Si", 0.125, 0.625, 0.1291], ["Si", 0.375, 0.875, 0.1291], ["Si", 0.625, 0.125, 0.1291], ["Si", 0.875, 0.375, 0.1291], ["Si", 0.625, 0.625, 0.1291], ["Si", 0.875, 0.875, 0.1291], ["Si", 0.0009, 0.0009, 0.0859], ["Si", 0.2483, 0.2533, 0.0863], ["Si", 0.999, 0.5017, 0.0844], ["Si", 0.253, 0.7482, 0.0845], ["Si", 0.5006, 0.998, 0.0852], ["Si", 0.7488, 0.2518, 0.0842], ["Si", 0.5022, 0.4981, 0.0864], ["Si", 0.7524, 0.7464, 0.0864], ["Si", 0.13, 0.383, 0.0414], ["Si", 0.3742, 0.1275, 0.0438], ["Si", 0.1223, 0.871, 0.0424], ["Si", 0.3826, 0.6208, 0.0418], ["Si", 0.6219, 0.3771, 0.0405], ["Si", 0.8835, 0.1334, 0.0419], ["Si", 0.6258, 0.8662, 0.0429], ["Si", 0.874, 0.6257, 0.0405], ["Si", 0.0338, 0.2394, 0.9972], ["Si", 0.229, 0.0184, 0.003], ["Si", 0.9776, 0.7706, 0.9968], ["Si", 0.2715, 0.4891, 0.9967], ["Si", 0.4702, 0.2753, 0.9989], ["Si", 0.7734, 0.9815, 0.0061], ["Si", 0.5305, 0.7135, 0.9973], ["Si", 0.7391, 0.511, 0.9972], ["La", 0.084, 0.1925, 0.5304], ["Zr", 0.4437, 0.4514, 0.8134], ["O", 0.617, 0.2201, 0.6018], ["O", 0.7096, 0.7036, 0.8278], ["La", 0.8315, 0.1511, 0.6239], ["La", 0.227, 0.5586, 0.7254], ["O", 0.0724, 0.4543, 0.6407], ["O", 0.8024, 0.2301, 0.9067], ["O", 0.0218, 0.0465, 0.5947], ["O", 0.1253, 0.6142, 0.4472], ["Zr", 0.8977, 0.3874, 0.9025], ["O", 0.4318, 0.0125, 0.6283], ["O", 0.0238, 0.7316, 0.9504], ["O", 0.8323, 0.3583, 0.8372], ["O", 0.1642, 0.0092, 0.6881], ["O", 0.962, 0.201, 0.6829], ["O", 0.2357, 0.795, 0.4814], ["O", 0.1448, 0.7384, 0.7623], ["O", 0.6359, 0.6149, 0.9792], ["Zr", 0.1041, 0.0021, 0.8301], ["O", 0.0131, 0.0255, 0.4858], ["O", 0.9333, 0.6048, 0.8012], ["O", 0.8852, 0.2675, 0.5617], ["O", 0.2028, 0.2318, 0.4736], ["La", 0.5756, 0.3971, 0.648], ["O", 0.5671, 0.5037, 0.472], ["O", 0.6293, 0.1245, 0.4462], ["Zr", 0.2588, 0.8779, 0.7303], ["Zr", 0.4132, 0.9885, 0.8378], ["Zr", 0.9553, 0.7315, 0.7548], ["La", 0.4921, 0.5606, 0.5479], ["O", 0.0036, 0.5973, 0.7055], ["O", 0.3451, 0.4218, 0.6763], ["La", 0.5791, 0.7321, 0.7647], ["O", 0.016, 0.2879, 0.9489], ["La", 0.3026, 0.2233, 0.7177], ["O", 0.2462, 0.7547, 0.6818], ["La", 0.2309, 0.2833, 0.9009], ["O", 0.5625, 0.5867, 0.6235], ["O", 0.1158, 0.3641, 0.7312], ["O", 0.559, 0.8341, 0.6868], ["O", 0.7851, 0.0099, 0.56], ["O", 0.4569, 0.6444, 0.8282], ["Zr", 0.5366, 0.0221, 0.6804], ["Zr", 0.979, 0.0586, 0.7237], ["O", 0.3572, 0.3675, 0.983], ["O", 0.2655, 0.2117, 0.6363], ["O", 0.8126, 0.3901, 0.6495], ["O", 0.3938, 0.0107, 0.724], ["La", 0.6602, 0.2704, 0.7563], ["O", 0.8814, 0.8868, 0.988], ["O", 0.4168, 0.3655, 0.5891], ["O", 0.2789, 0.5876, 0.6086], ["O", 0.2635, 0.9105, 0.7992], ["O", 0.8049, 0.4443, 0.9586], ["La", 0.7717, 0.8046, 0.6678], ["La", 0.5933, 0.6689, 0.8848], ["O", 0.9624, 0.8763, 0.8021], ["La", 0.7587, 0.9967, 0.8183], ["O", 0.9502, 0.8798, 0.7075], ["O", 0.9681, 0.1171, 0.8453], ["O", 0.2772, 0.5289, 0.7954], ["La", 0.3585, 0.9152, 0.5266], ["La", 0.9344, 0.8772, 0.5489], ["O", 0.7752, 0.7222, 0.7348], ["O", 0.1642, 0.6896, 0.862], ["O", 0.615, 0.4903, 0.7759], ["La", 0.0084, 0.3006, 0.8009], ["O", 0.4755, 0.941, 0.4684], ["La", 0.9109, 0.4599, 0.5852], ["O", 0.5105, 0.215, 0.9543], ["La", 0.0957, 0.6968, 0.6316], ["La", 0.605, 0.266, 0.884], ["O", 0.1297, 0.1228, 0.9856], ["La", 0.5077, 0.9948, 0.9517], ["Zr", 0.1851, 0.0314, 0.6229], ["O", 0.7616, 0.3092, 0.4681], ["O", 0.7224, 0.0148, 0.668], ["Zr", 0.2844, 0.7156, 0.8161], ["O", 0.904, 0.7761, 0.6112], ["O", 0.4769, 0.7686, 0.9529], ["O", 0.2363, 0.5526, 0.9528], ["O", 0.1239, 0.4, 0.5554], ["O", 0.5519, 0.9225, 0.8021], ["O", 0.605, 0.4746, 0.8585], ["O", 0.3907, 0.3524, 0.8647], ["La", 0.9148, 0.0508, 0.919], ["O", 0.6318, 0.1771, 0.8173], ["O", 0.5167, 0.0569, 0.8848], ["Zr", 0.7567, 0.4989, 0.4823], ["O", 0.9589, 0.4828, 0.4757], ["O", 0.0425, 0.649, 0.5539], ["O", 0.4656, 0.7653, 0.5611], ["O", 0.3737, 0.7359, 0.7513], ["O", 0.3767, 0.8368, 0.8698], ["O", 0.2908, 0.9624, 0.9605], ["Zr", 0.7695, 0.5206, 0.8156], ["Zr", 0.1425, 0.5477, 0.5162], ["O", 0.4258, 0.32, 0.7683], ["O", 0.4897, 0.1084, 0.537], ["O", 0.8076, 0.9074, 0.883], ["O", 0.2589, 0.0975, 0.5641], ["O", 0.7164, 0.035, 0.9627], ["O", 0.73, 0.494, 0.5411], ["O", 0.3806, 0.3717, 0.4437], ["O", 0.8753, 0.8701, 0.45], ["O", 0.1037, 0.1055, 0.7681], ["O", 0.5375, 0.2088, 0.6943], ["La", 0.2318, 0.7643, 0.9267], ["O", 0.2557, 0.1078, 0.8523], ["Zr", 0.9574, 0.4038, 0.6968], ["Zr", 0.4279, 0.1735, 0.5899], ["La", 0.6882, 0.1641, 0.5276], ["O", 0.3141, 0.5594, 0.5137], ["O", 0.2172, 0.8626, 0.601], ["O", 0.7484, 0.6841, 0.4727], ["Zr", 0.25, 0.4101, 0.6207], ["La", 0.4191, 0.7534, 0.6318], ["O", 0.0659, 0.368, 0.8706], ["La", 0.9461, 0.7376, 0.8678], ["O", 0.8331, 0.5579, 0.8824], ["O", 0.0791, 0.9217, 0.8868], ["O", 0.8553, 0.3907, 0.7497], ["O", 0.8336, 0.1109, 0.7585]]}, "structure_after_r2scan": {"lattice_angstrom": [[10.88, 0.0, 0.0], [0.0, 10.88, 0.0], [0.0, 0.0, 31.604]], "sites_fractional": [["Si", 0.9743, 0.9796, 0.4377], ["Si", 0.2687, 0.2703, 0.4307], ["Si", 0.0147, 0.5182, 0.4274], ["Si", 0.2197, 0.735, 0.4347], ["Si", 0.5251, 0.0151, 0.4283], ["Si", 0.7198, 0.2327, 0.4246], ["Si", 0.48, 0.4707, 0.4294], ["Si", 0.7763, 0.7655, 0.4291], ["Si", 0.1272, 0.375, 0.3873], ["Si", 0.3746, 0.1233, 0.389], ["Si", 0.1182, 0.8774, 0.3909], ["Si", 0.3735, 0.6296, 0.3932], ["Si", 0.6152, 0.3724, 0.3823], ["Si", 0.8766, 0.1234, 0.3905], ["Si", 0.6317, 0.8739, 0.3871], ["Si", 0.8771, 0.6271, 0.3844], ["Si", 0.9997, 0.2489, 0.3455], ["Si", 0.248, 0.9983, 0.3461], ["Si", 0.0034, 0.7542, 0.3433], ["Si", 0.2524, 0.505, 0.3455], ["Si", 0.4926, 0.2435, 0.3421], ["Si", 0.754, 0.0006, 0.3443], ["Si", 0.4994, 0.7488, 0.3463], ["Si", 0.7491, 0.4989, 0.3435], ["Si", 0.125, 0.125, 0.3012], ["Si", 0.375, 0.375, 0.3012], ["Si", 0.125, 0.625, 0.3012], ["Si", 0.375, 0.875, 0.3012], ["Si", 0.625, 0.125, 0.3012], ["Si", 0.875, 0.375, 0.3012], ["Si", 0.625, 0.625, 0.3012], ["Si", 0.875, 0.875, 0.3012], ["Si", 0.0, 0.0, 0.2582], ["Si", 0.25, 0.25, 0.2582], ["Si", 0.0, 0.5, 0.2582], ["Si", 0.25, 0.75, 0.2582], ["Si", 0.5, 0.0, 0.2582], ["Si", 0.75, 0.25, 0.2582], ["Si", 0.5, 0.5, 0.2582], ["Si", 0.75, 0.75, 0.2582], ["Si", 0.125, 0.375, 0.2152], ["Si", 0.375, 0.125, 0.2152], ["Si", 0.125, 0.875, 0.2152], ["Si", 0.375, 0.625, 0.2152], ["Si", 0.625, 0.375, 0.2152], ["Si", 0.875, 0.125, 0.2152], ["Si", 0.625, 0.875, 0.2152], ["Si", 0.875, 0.625, 0.2152], ["Si", 0.0, 0.25, 0.1721], ["Si", 0.25, 0.0, 0.1721], ["Si", 0.0, 0.75, 0.1721], ["Si", 0.25, 0.5, 0.1721], ["Si", 0.5, 0.25, 0.1721], ["Si", 0.75, 0.0, 0.1721], ["Si", 0.5, 0.75, 0.1721], ["Si", 0.75, 0.5, 0.1721], ["Si", 0.125, 0.125, 0.1291], ["Si", 0.375, 0.375, 0.1291], ["Si", 0.125, 0.625, 0.1291], ["Si", 0.375, 0.875, 0.1291], ["Si", 0.625, 0.125, 0.1291], ["Si", 0.875, 0.375, 0.1291], ["Si", 0.625, 0.625, 0.1291], ["Si", 0.875, 0.875, 0.1291], ["Si", 0.0006, 0.0009, 0.0863], ["Si", 0.2475, 0.254, 0.0865], ["Si", 0.9988, 0.5015, 0.0848], ["Si", 0.2524, 0.7491, 0.0849], ["Si", 0.4998, 0.9984, 0.0855], ["Si", 0.7488, 0.2517, 0.0845], ["Si", 0.5025, 0.4976, 0.0866], ["Si", 0.7524, 0.7458, 0.0866], ["Si", 0.1283, 0.3826, 0.0415], ["Si", 0.373, 0.1276, 0.0443], ["Si", 0.1212, 0.8711, 0.0428], ["Si", 0.3812, 0.6216, 0.0428], ["Si", 0.6213, 0.375, 0.0406], ["Si", 0.8821, 0.1323, 0.0424], ["Si", 0.6236, 0.8655, 0.0438], ["Si", 0.8739, 0.6252, 0.0408], ["Si", 0.0318, 0.2372, 0.9978], ["Si", 0.2281, 0.0189, 0.0037], ["Si", 0.9755, 0.7714, 0.9973], ["Si", 0.2707, 0.4903, 0.9977], ["Si", 0.4681, 0.2742, 0.9993], ["Si", 0.7704, 0.9806, 0.0073], ["Si", 0.5285, 0.7138, 0.9981], ["Si", 0.7374, 0.5111, 0.9982], ["La", 0.0773, 0.1942, 0.53], ["Zr", 0.4374, 0.4546, 0.814], ["O", 0.6092, 0.2204, 0.601], ["O", 0.7063, 0.7067, 0.8285], ["La", 0.8261, 0.1535, 0.6241], ["La", 0.2217, 0.5599, 0.7263], ["O", 0.0655, 0.4572, 0.6406], ["O", 0.7959, 0.2297, 0.9074], ["O", 0.0166, 0.0542, 0.5955], ["O", 0.1229, 0.6149, 0.446], ["Zr", 0.8918, 0.3853, 0.903], ["O", 0.4222, 0.0169, 0.6279], ["O", 0.0199, 0.7322, 0.9508], ["O", 0.8239, 0.3595, 0.8383], ["O", 0.1579, 0.0112, 0.6882], ["O", 0.9558, 0.2041, 0.6833], ["O", 0.2312, 0.7956, 0.4806], ["O", 0.1379, 0.7407, 0.7623], ["O", 0.6343, 0.6153, 0.9804], ["Zr", 0.096, 0.001, 0.8306], ["O", 0.0076, 0.0237, 0.4858], ["O", 0.9268, 0.6055, 0.8018], ["O", 0.8767, 0.2683, 0.5606], ["O", 0.1987, 0.2269, 0.4725], ["La", 0.5679, 0.3993, 0.6467], ["O", 0.5629, 0.5017, 0.4715], ["O", 0.6273, 0.1237, 0.445], ["Zr", 0.2534, 0.8793, 0.7306], ["Zr", 0.4057, 0.9904, 0.8372], ["Zr", 0.9489, 0.7322, 0.7552], ["La", 0.4837, 0.5641, 0.547], ["O", 0.9966, 0.599, 0.706], ["O", 0.336, 0.4266, 0.6756], ["La", 0.573, 0.7344, 0.7663], ["O", 0.0092, 0.2839, 0.9496], ["La", 0.2965, 0.2278, 0.7172], ["O", 0.2417, 0.756, 0.682], ["La", 0.2258, 0.2807, 0.9003], ["O", 0.5521, 0.5885, 0.622], ["O", 0.1081, 0.3658, 0.7317], ["O", 0.5503, 0.8373, 0.6853], ["O", 0.7798, 0.0091, 0.5597], ["O", 0.4507, 0.6467, 0.8296], ["Zr", 0.5277, 0.0259, 0.6799], ["Zr", 0.974, 0.0617, 0.7238], ["O", 0.3587, 0.3709, 0.9843], ["O", 0.2587, 0.2162, 0.6351], ["O", 0.8065, 0.3921, 0.6491], ["O", 0.3875, 0.0138, 0.7242], ["La", 0.6531, 0.2729, 0.7561], ["O", 0.8782, 0.8865, 0.9886], ["O", 0.4091, 0.3683, 0.5877], ["O", 0.2701, 0.5906, 0.6072], ["O", 0.2559, 0.912, 0.7992], ["O", 0.8017, 0.4456, 0.9591], ["La", 0.7646, 0.811, 0.6692], ["La", 0.5921, 0.6689, 0.8861], ["O", 0.9557, 0.8756, 0.8035], ["La", 0.7528, 0.9985, 0.819], ["O", 0.9442, 0.8821, 0.7089], ["O", 0.9594, 0.115, 0.8457], ["O", 0.2707, 0.5321, 0.7966], ["La", 0.3525, 0.9192, 0.5251], ["La", 0.9318, 0.8772, 0.5501], ["O", 0.7681, 0.7234, 0.7355], ["O", 0.1573, 0.6922, 0.8624], ["O", 0.6089, 0.494, 0.777], ["La", 0.9981, 0.2983, 0.8005], ["O", 0.4746, 0.9401, 0.4675], ["La", 0.9031, 0.461, 0.5849], ["O", 0.5056, 0.214, 0.9544], ["La", 0.0881, 0.6987, 0.6327], ["La", 0.5982, 0.2672, 0.8839], ["O", 0.1291, 0.1228, 0.9859], ["La", 0.5064, 0.9926, 0.9495], ["Zr", 0.1806, 0.0354, 0.623], ["O", 0.7586, 0.3088, 0.4677], ["O", 0.715, 0.0212, 0.6692], ["Zr", 0.2782, 0.7173, 0.8168], ["O", 0.8959, 0.7785, 0.6125], ["O", 0.4753, 0.7666, 0.9531], ["O", 0.2342, 0.5561, 0.9544], ["O", 0.1149, 0.403, 0.5548], ["O", 0.5461, 0.925, 0.8021], ["O", 0.5974, 0.4749, 0.8591], ["O", 0.3846, 0.3526, 0.8645], ["La", 0.9088, 0.0503, 0.9197], ["O", 0.6251, 0.1812, 0.8171], ["O", 0.509, 0.0603, 0.8839], ["Zr", 0.7524, 0.4994, 0.4816], ["O", 0.9568, 0.4843, 0.4751], ["O", 0.0328, 0.6551, 0.5532], ["O", 0.4566, 0.7682, 0.5595], ["O", 0.3677, 0.7372, 0.752], ["O", 0.3697, 0.8401, 0.8699], ["O", 0.29, 0.9611, 0.9615], ["Zr", 0.7639, 0.5219, 0.8164], ["Zr", 0.1336, 0.5515, 0.516], ["O", 0.4177, 0.3265, 0.7676], ["O", 0.4834, 0.1122, 0.5356], ["O", 0.7978, 0.9079, 0.8843], ["O", 0.2521, 0.0988, 0.5632], ["O", 0.7121, 0.0351, 0.9643], ["O", 0.7248, 0.4978, 0.5404], ["O", 0.3787, 0.3679, 0.4434], ["O", 0.8723, 0.8694, 0.4481], ["O", 0.097, 0.1064, 0.7686], ["O", 0.5286, 0.2132, 0.6936], ["La", 0.2276, 0.7654, 0.9266], ["O", 0.2473, 0.1083, 0.8521], ["Zr", 0.9511, 0.4064, 0.6969], ["Zr", 0.4213, 0.1771, 0.5885], ["La", 0.6841, 0.1631, 0.5274], ["O", 0.3055, 0.5566, 0.5117], ["O", 0.2066, 0.8654, 0.601], ["O", 0.7433, 0.6832, 0.4706], ["Zr", 0.2424, 0.4135, 0.6199], ["La", 0.4112, 0.757, 0.6307], ["O", 0.0586, 0.3649, 0.8709], ["La", 0.9378, 0.7382, 0.8686], ["O", 0.8251, 0.5582, 0.883], ["O", 0.0732, 0.9237, 0.8879], ["O", 0.8477, 0.3926, 0.7496], ["O", 0.8306, 0.1155, 0.7598]]}, "definitions": "The barrier for holes is the channel's valence edge less the insulator's, and that for electrons is the insulator's conduction edge less the channel's. By our own rule, the glass's valence edge passes over one filled level for every 20 anions, which in oxides usually puts it 0.2 to 0.7 eV under the highest, and with nitrogen can put it further. Its conduction edge passes over up to as many empty levels that are spread over fewer than ten atoms.", "run_times": ["r²SCAN and HSE06 on the channel's crystal in our DFT code (8 atoms): 26 s on 16 vCPUs (Intel Xeon).", "melt, quench and vibrations of the glass with PET-MAD, 6 runs (100 atoms): 2,197 to 2,716 s each on 4 vCPUs (AMD EPYC).", "r²SCAN relaxation of the glass in our DFT code, 6 runs (100 atoms): 167 to 1,066 s each on 16 vCPUs (AMD EPYC, Intel Xeon).", "levels of the glass in our DFT code, once with HSE06 and twice with dielectric-dependent PBE0, 6 runs (100 atoms): 274 to 711 s each on 16 vCPUs (AMD EPYC, Intel Xeon).", "melt and quench of the insulator on the channel with PET-MAD, 10 runs (212 atoms): 546 to 983 s each on 16 vCPUs (AMD EPYC, Intel Xeon).", "r²SCAN relaxation of the stack in our DFT code, 10 runs (212 atoms): 111 to 246 s each on 16 vCPUs (AMD EPYC, Intel Xeon)."]}